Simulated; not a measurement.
{"formula": "C30H10Eu4O26", "space_group": "P-1", "property": "Bader charges", "method": {"name": "r²SCAN+rVV10, with Bader's analysis of the density", "program": "our DFT code", "known_error": "In our tests on over 100 crystals, our DFT code's and VASP's mean charges of an element differed by 0.01 e in the median, and by about 0.3 e at most, in perchlorates, where our DFT code's match a calculation with all the electrons."}, "notes": ["Sites are numbered by element in the order of the structure's list, and are given only where an element's atoms differ by 0.05 e or more.", "A Bader charge is not an oxidation state: in a salt it's usually smaller, and in an alloy it also counts how the atoms share the space.", "Our own script averages the atoms' charges, and gives any maximum of the density on a bond between two like atoms of a non-metal or metalloid to those atoms.", "The remaining notes are on the crystal's structure and ground state.", "r²SCAN puts Eu's filled 4f levels too high, which narrows the gap of a compound of divalent Eu or closes it, and its volume can be 5% too small. It also binds trivalent Eu too weakly, by about 0.6 eV for each Eu atom beyond its usual error, in our test against measurement.", "Beside the open 4f shell of trivalent Ce, Eu or Yb, the gap in r²SCAN+rVV10 usually opens at the 4f levels, and was 4 to 8 times too narrow in our tests on five oxides.", "r²SCAN+rVV10 can choose the wrong magnetic order, or give one to a crystal that really has none."], "caution": "The crystal's structure or ground state is in some doubt; see the notes after the results.", "values": {"mean_charges_e": {"Eu": 2.22, "H": 0.33, "C": 0.69, "O": -1.26}, "charges_of_unlike_sites_e": {"H1": 0.63, "H2": 0.63, "H3": 0.14, "H4": 0.15, "H5": 0.08, "C1": 1.69, "C2": 1.72, "C3": 0.0, "C4": 0.0, "C5": 1.73, "C6": -0.03, "C7": 0.02, "C8": 0.0, "C9": 0.01, "C10": 1.76, "C11": 0.0, "C12": -0.04, "C13": 1.73, "C14": 1.77, "C15": -0.02, "O1": -1.26, "O2": -1.22, "O3": -1.29, "O4": -1.24, "O5": -1.25, "O6": -1.28, "O7": -1.26, "O8": -1.27, "O9": -1.28, "O10": -1.27, "O11": -1.27, "O12": -1.27, "O13": -1.27}, "mean_basin_volumes_Å3": {"Eu": 14.3, "H": 4.6, "C": 8.2, "O": 14.6}}, "structure": {"cell": {"a": 7.444, "b": 10.309, "c": 11.467, "alpha": 111.25, "beta": 92.76, "gamma": 111}, "sites": [["Eu", "2i", 0.1986, 0.4144, 0.4403], ["Eu", "2i", 0.2442, 0.1008, 0.1352], ["H", "2i", 0.0891, 0.9335, 0.7458], ["H", "2i", 0.1647, 0.8358, 0.7943], ["H", "2i", 0.1632, 0.3337, 0.7542], ["H", "2i", 0.1713, 0.9927, 0.4473], ["H", "2i", 0.3412, 0.7008, 0.2038], ["C", "2i", 0.0704, 0.1932, 0.9108], ["C", "2i", 0.1434, 0.7597, 0.4973], ["C", "2i", 0.1743, 0.3599, 0.9488], ["C", "2i", 0.2095, 0.4139, 0.8535], ["C", "2i", 0.1998, 0.4267, 0.1903], ["C", "2i", 0.2248, 0.4652, 0.0767], ["C", "2i", 0.2995, 0.5688, 0.8818], ["C", "2i", 0.3077, 0.6198, 0.1052], ["C", "2i", 0.3159, 0.9956, 0.4697], ["C", "2i", 0.3277, 0.6179, 0.7734], ["C", "2i", 0.3307, 0.8757, 0.4927], ["C", "2i", 0.3511, 0.6732, 0.01], ["C", "2i", 0.4358, 0.24, 0.4574], ["C", "2i", 0.4526, 0.8436, 0.0592], ["C", "2i", 0.4816, 0.1196, 0.4774], ["O", "2i", -0.015, 0.8968, 0.2039], ["O", "2i", 0.0097, 0.2168, 0.5106], ["O", "2i", 0.0301, 0.1441, -0.0005], ["O", "2i", 0.0479, 0.8358, 0.7523], ["O", "2i", 0.093, 0.4703, 0.2614], ["O", "2i", 0.1413, 0.6467, 0.5197], ["O", "2i", 0.2751, 0.5167, 0.6625], ["O", "2i", 0.2998, 0.1974, 0.364], ["O", "2i", 0.3038, 0.3633, 0.2196], ["O", "2i", 0.3739, 0.096, 0.9543], ["O", "2i", 0.363, 0.9167, 0.1242], ["O", "2i", 0.4035, 0.7598, 0.8], ["O", "2i", 0.4904, 0.6238, 0.4626]], "relaxed_in": "r²SCAN+rVV10", "starting_structure": "a measured one from the Crystallography Open Database"}, "ground_state": {"method": "r²SCAN+rVV10", "program": "our DFT code", "energy_above_hull_meV_per_atom": 142, "magnetic_order": "ferromagnetic", "kind_of_order_is_decided_in_this_method": false}, "notes_on_the_results": {"notes": ["The basins leave out 3% of the cell, where the density is under 0.001 electrons per bohr³.", "The remaining notes are on the crystal's structure and ground state.", "Its Eu has a moment of about 6 μB, which marks it as trivalent, or nearly so. The real trivalent ion has no moment in its ground state, since its orbital moment, which is left out here, cancels its spin. r²SCAN+rVV10 also puts its one empty majority-spin 4f level at or just above the Fermi level, which closes any real gap or makes it far too narrow.", "The magnetic order is undecided, since the lowest states are too close to rank with confidence.", "The gap depends on the order: in r²SCAN+rVV10 and on the same k-points, another state, with opposed spins and no net moment, has a gap that is 0.05 eV wider."]}, "run_times": {"this_property": ["Our DFT code, r²SCAN+rVV10 single point with Bader charges (70 atoms, 64 k-points, spin-polarised): 12 min on 16 vCPUs (AMD EPYC)."]}}